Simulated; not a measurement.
{"formula": "Ag3(AsF6)Br2", "space_group": "C2/m", "property": "refractive index and optical absorption", "method": {"name": "r²SCAN by independent particles, moved to HSE06's gap, without excitons, local fields, phonons or spin–orbit coupling", "program": "dft", "known_error": "In our tests on 54 crystals with direct gaps over 1.2 eV, it missed the refractive index measured below the gap by 3% on average, while Abbe numbers were about a quarter too high, and absorption near the edge was often only half the measured."}, "notes": ["The onsets share the error of HSE06's gap. In our tests on 80 compounds of Cu or Ag, HSE06 missed the measured gap by 0.35 eV on average, and was usually too narrow.", "The remaining notes are on the crystal's structure and ground state.", "r²SCAN puts Cu's and Ag's filled d levels too high, so such a compound's gap is typically 1 to 2 eV too narrow, and can close."], "structure": {"cell": {"a": 13.595, "b": 6.876, "c": 4.649, "beta": 92.23}, "sites": [["Ag", "2a", 0, 0, 0], ["Ag", "4f", 0.25, 0.25, 0.5], ["As", "2d", 0, 0.5, 0.5], ["Br", "4i", 0.1885, 0, 0.1174], ["F", "4i", 0.4005, 0, 0.7239], ["F", "8j", 0.058, 0.3195, 0.7092]], "relaxed_in": "r²SCAN", "starting_structure": "a calculated one from the Alexandria database"}, "values": {"refractive_index_at_long_wavelengths": 1.78, "electronic_permittivity": 3.16, "refractive_index_at_589_nm": 1.82, "refractive_index_at_589_nm_by_polarisation": {"at 31° from a": 1.77, "along b": 1.81, "at 33° from c": 1.87}, "birefringence_at_long_wavelengths": 0.092, "birefringence_at_589_nm": 0.102, "abbe_number": 28, "onset_of_direct_absorption_at_1_per_μm_eV": 4.13, "onset_above_band_gap_eV": 1.17, "onset_of_direct_absorption_at_10_per_μm_eV": 4.89, "direct_absorption_at_589_nm_per_μm": 0, "efficiency_of_an_ideal_solar_cell_0.5_μm_thick_by_direct_absorption_percent": 0.7}, "ground_state": {"method": "r²SCAN", "program": "dft", "energy_above_hull_meV_per_atom": 0, "magnetic_order": "none"}, "notes_on_the_results": {"notes": ["Every transition is moved up by 0.93 eV, which makes the least direct gap 2.97 eV, as in HSE06. That is also its band gap, to within 0.02 eV.", "The transition across r²SCAN's least direct gap, at Γ, is forbidden or nearly so: its Kane energy 2|p|²/m is under 0.01 eV. The first transition at that point whose mean Kane energy is 1 eV or more lies 1.97 eV higher.", "Direct absorption that is under 1 per μm, but can still matter in a thick piece, begins at the least direct gap of 2.97 eV.", "Some polarisation reaches 1 per μm at 3.97 eV, and at 4.42 eV all of them do, a spread of 0.45 eV. The first polarisation lies along b and the last at 16° from a, 90° apart.", "Up to 10 eV, the mean ε₂, smoothed by 0.1 eV, has peaks of 2.3 at 5.6 eV and 4.0 at 8.7 eV.", "Sunlight (AM1.5G) offers 2.1 mA/cm² above the band gap of 2.96 eV, of which a film 500 nm thick on a mirror, with no reflection at its front, absorbs 0.3. With only the radiative loss of a perfect absorber with that gap, a film's efficiency would be 0.7%."]}, "run_times": {"this_property": ["HSE06 single point with band energies (12 atoms, 48 k-points, bands at 3 k-points): 12 s on 16 vCPUs (AMD EPYC).", "r²SCAN single point with independent-particle optics (12 atoms, 72 k-points, 36-point k-mesh for the optics, 108 bands, k·p interpolation between the k-points): 49 s on 4 vCPUs (Intel Xeon).", "r²SCAN single point with independent-particle optics (12 atoms, 72 k-points, 1 k-point for the optics, 19 empty bands): 16 s on 4 vCPUs (Intel Xeon).", "Together these used 7.5 vCPU-minutes."]}}